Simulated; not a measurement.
{"formula": "Ni2MnCl6", "space_group": "C2/m", "property": "refractive index and optical absorption", "method": {"name": "r²SCAN+U+rVV10 by independent particles, moved to HSE06's gap, without excitons, local fields, phonons or spin–orbit coupling", "program": "dft", "known_error": "We have no test on magnets, and in our tests on 54 other crystals with direct gaps over 1.2 eV, it missed the refractive index measured below the gap by 3% on average."}, "notes": ["In a magnet one shift for all transitions is crude, and those within an ion's own shell, which colour many such crystals, are missing. Local fields would lower the index and the absorption most for light polarised perpendicular to its layers. In our tests on four layered semiconductors, that index less the one within the layers was 0.2 to 0.6 too high, so a large birefringence may be half the real one, and a small one many times too small or of the wrong sign.", "The onsets share the error of HSE06's gap. In our tests on 44 magnetic insulators of 3d metals, HSE06 missed the measured gap, mostly an edge of absorption, by 0.7 eV on average, and was usually too wide.", "The remaining notes are on the crystal's structure and ground state.", "In our tests on five chlorides and bromides, the gap in r²SCAN with a U was up to 1.5 eV too narrow.", "r²SCAN+U+rVV10 can choose the wrong magnetic order, or give one to a crystal that really has none."], "caution": "Some of these results are doubtful; see the notes after them.", "structure": {"cell": {"a": 13.111, "b": 3.532, "c": 8.443, "beta": 105.43}, "sites": [["Ni", "4i", 0.3318, 0, 0.6627], ["Mn", "2a", 0, 0, 0], ["Cl", "4i", 0.0382, 0, 0.3105], ["Cl", "4i", 0.2982, 0, 0.3691], ["Cl", "4i", 0.3591, 0, 0.9576]], "relaxed_in": "r²SCAN+U+rVV10 (U = 2.4 eV on Ni and 1.7 eV on Mn)", "starting_structure": "a calculated one from the Alexandria database"}, "values": {"refractive_index_at_long_wavelengths": 1.88, "electronic_permittivity": 3.53, "refractive_index_at_589_nm": 1.92, "refractive_index_at_589_nm_by_polarisation": {"at 29° from a": 1.87, "at 44° from c": 1.94, "along b": 1.94}, "birefringence_at_long_wavelengths": 0.062, "birefringence_at_589_nm": 0.069, "abbe_number": 34, "onset_of_direct_absorption_at_1_per_μm_eV": 4.59, "onset_above_band_gap_eV": 0.9, "onset_of_direct_absorption_at_10_per_μm_eV": 4.75, "direct_absorption_at_589_nm_per_μm": 0, "efficiency_of_an_ideal_solar_cell_0.5_μm_thick_by_direct_absorption_percent": 0.0}, "ground_state": {"method": "r²SCAN+U+rVV10", "program": "dft", "energy_above_hull_meV_per_atom": 9, "magnetic_order": "antiferromagnetic"}, "notes_on_the_results": {"notes": ["Every transition is moved up by 1.04 eV, which makes the least direct gap 3.71 eV, as in HSE06. The band gap in HSE06 is 3.69 eV, and without phonons nothing is absorbed between the two.", "The transition across r²SCAN+U+rVV10's least direct gap is forbidden or nearly so: its Kane energy 2|p|²/m is under 0.01 eV. The first transition at that point whose mean Kane energy is 1 eV or more lies 1.45 eV higher.", "Direct absorption that is under 1 per μm, but can still matter in a thick piece, begins at the least direct gap of 3.71 eV.", "Some polarisation reaches 1 per μm at 4.00 eV, but from 4.06 to 4.57 eV none does, and only at 4.63 eV do they all. The first polarisation lies at 28° from c and the last at 32° from a, 15° apart. In between, the strongest absorption falls back to 0.00 per μm, at 4.34 eV.", "Up to 11 eV, the mean ε₂, smoothed by 0.1 eV, has peaks of 2.2 at 5.3 eV, 1.6 at 6.6 eV, 2.7 at 8.0 eV and 5.0 at 9.6 eV.", "A weaker band lies below the main absorption, and the onset at 1 per μm may be either's."]}, "run_times": {"this_property": ["HSE06 single point with band energies (18 atoms, 24 k-points, bands at 2 k-points, spin-polarised): 39 s on 16 vCPUs (Intel Xeon).", "r²SCAN+U+rVV10 single point with independent-particle optics (18 atoms, 135 k-points, 195 bands, k·p interpolation between the k-points, spin-polarised): 2.4 min on 16 vCPUs (Intel Xeon).", "r²SCAN+U+rVV10 single point with independent-particle optics (18 atoms, 135 k-points, 1 k-point for the optics, 64 empty bands, spin-polarised): 73 s on 16 vCPUs (Intel Xeon).", "Together these used 67 vCPU-minutes."]}}